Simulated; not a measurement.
{"formula": "Sr2TiO4", "space_group": "I4/mmm", "property": "effective masses", "method": {"name": "r²SCAN without spin–orbit coupling or phonons, as the bare bands' conductivity masses, averaged over each edge's carriers at 300 K", "program": "The DFT code and BoltzTraP2 26.3.1", "known_error": "In our tests against HSE06 with spin–orbit coupling, r²SCAN's mean masses were 8% off for the electrons of 12 semiconductors and 13% off for the holes of nine, which were mostly too light."}, "notes": ["A carrier's mass is the harmonic mean over directions.", "The distance to the next band is the least at one k-point, among the states within 0.1 eV of the edge.", "Values are capped at 50 mₑ. A heavier mass is only rough, and the interpolation's noise can make it far too light.", "Coordinates of k are in the reciprocal axes of the conventional cell.", "The remaining notes are on the crystal's structure and ground state.", "The gap in r²SCAN is typically 20 to 30% too narrow, by our tests."], "caution": "The crystal's structure or ground state is in some doubt; see the notes after the results.", "values": {"electron_mass_mₑ": 0.68, "electron_masses_by_direction_mₑ": {"in the ab plane": 0.45, "along c": "over 50"}, "electron_density_of_states_mass_mₑ": 2.0, "effective_density_of_conduction_states_at_300_K_per_cm3": 6.8e+19, "conduction_bottom_at": "Γ", "distance_to_the_next_conduction_band_eV": 0.76, "hole_mass_mₑ": 1.7, "hole_masses_by_direction_mₑ": {"in the ab plane": 2.7, "along c": 1.0}, "hole_density_of_states_mass_mₑ": 3.6, "effective_density_of_valence_states_at_300_K_per_cm3": 1.7e+20, "valence_top_at": "zone-boundary point k = (0.5, 0.5, 0)", "distance_to_the_next_valence_band_eV": 0.13}, "structure": {"cell": {"a": 3.889, "c": 12.586}, "sites": [["Sr", "4e", 0, 0, 0.3547], ["Ti", "2a", 0, 0, 0], ["O", "4c", 0, 0.5, 0], ["O", "4e", 0, 0, 0.1578]], "relaxed_in": "r²SCAN", "starting_structure": "a measured one from the Crystallography Open Database"}, "ground_state": {"method": "r²SCAN", "program": "dft", "energy_above_hull_meV_per_atom": 0, "magnetic_order": "none"}, "notes_on_the_results": {"notes": ["Electrons, whose edge lies at Γ: 0.45 mₑ in the ab plane and 1300 along c, with a harmonic mean of 0.68. Their density-of-states mass, with all bands and valleys, is 1.95 mₑ. At the edge's own wavevector, the next band lies 0.86 eV higher. Among the states within 0.1 eV of the edge, that vertical distance falls to about 0.76 eV.", "The remaining notes are on the crystal's structure and ground state.", "Learned potentials relaxed some other structures of this formula and put them higher, and DFT didn't calculate them, so one may still be lower."]}, "run_times": {"this_property": ["r²SCAN single point with band energies, 7 runs (7 atoms, 100 k-points): from 2 s (bands at 60 k-points) to 8 s (bands at 320 k-points) on 4 vCPUs (AMD EPYC), summing to 37 s.", "BoltzTraP2, band interpolation and Boltzmann transport (7 atoms, 4 bands, 704 irreducible k-points): 33 s on 4 vCPUs (AMD EPYC).", "Together these used 4.7 vCPU-minutes."]}}